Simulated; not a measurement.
{"formula": "V6CS2", "space_group": "C2/m", "property": "vacancy", "of": {"defect": "V vacancy", "site": ["V", "4i", 0.3521, 0, 0.5671], "charge": 0}, "method": {"name": "r²SCAN supercell, relaxed in a fixed cell", "program": "dft", "known_error": "In 25 pure metals the vacancy's energy was 0.3 eV from the measured one on average and up to 1.1 eV off; no alloy or metallic compound was checked, and of magnetic compounds only two oxides, whose O vacancies were 0.3 and 0.9 eV too high."}, "notes": ["It is in a supercell of 72 atoms that repeats every 9.3 Å.", "An element's sites are numbered in the order in which the structure lists them."], "caution": "Some of these results are doubtful; see the notes after them.", "values": {"formation_energy_with_its_atom_put_in_its_element_eV": 1.65, "the_same_with_no_atom_moved_eV": 1.92, "element_as": "bcc V (space group Im-3m)", "change_of_net_moment_muB": 0.0}, "structure": {"cell": {"a": 9.848, "b": 3.068, "c": 7.038, "beta": 90.71}, "sites": [["V", "4i", 0.0439, 0, 0.7144], ["V", "4i", 0.3521, 0, 0.5671], ["V", "4i", 0.3732, 0, 0.9472], ["C", "2a", 0, 0, 0], ["S", "4i", 0.2667, 0, 0.2433]], "relaxed_in": "r²SCAN", "starting_structure": "a calculated one from the Alexandria database"}, "ground_state": {"method": "r²SCAN", "program": "dft", "energy_above_hull_meV_per_atom": 94, "magnetic_order": "none"}, "notes_on_the_results": {"notes": ["Of the sites that DFT relaxed, the cheapest is V2.", "Relaxing moves the nearest atoms: 3 S by 0.14 Å inwards on average; 7 V by under 0.01 Å on average.", "A learned potential (PET-OMat) gave DFT its first guesses, and found no other low minimum by pushing the atoms around this vacancy. Also relaxed: V3, 0.25 eV higher (its largest move is V's 0.13 Å); V1, 0.39 eV higher (its largest move is S's 0.08 Å). That comparison is only on the relaxation's coarser k-points.", "The crystal lies above a mixture that has elemental V, so V's chemical potential in it may be above the element's, which would raise the energy by as much."]}, "run_times": {"this_property": ["The learned potential PET-OMat, relaxations of a supercell with a vacancy (71 atoms, 3 defect positions): 48 s on 16 vCPUs (AMD EPYC).", "r²SCAN relaxation in a fixed cell, 4 runs (24 k-points): from 59 s (72 atoms, 4 steps) to 79 s (71 atoms, 5 steps) on 16 vCPUs (AMD EPYC), summing to 4.4 min.", "r²SCAN single point, 11 runs: from 33 s (71 atoms, 24 k-points) to 7.6 min (71 atoms, 24 k-points, spin-polarised) on 16 vCPUs, summing to 28 min.", "r²SCAN single point (9 atoms, 192 k-points): 27 s on 4 vCPUs (AMD EPYC).", "Together these used 8.9 vCPU-hours.", "Its runs, timed or not, include those on the perfect crystal, but not any shared ones behind its element's energy."]}}